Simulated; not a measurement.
{"formula": "Ba3Ga10GeO20", "space_group": "C2/m", "property": "surface energy and band edges", "of": {"face": "(1 0 0)", "termination": "2 O, with Ba at 0.30 Å beneath it as cut"}, "method": {"name": "r²SCAN on a slab, with HSE06 for the band edges that are marked so", "program": "dft", "known_error": "In our tests on ten faces, ionisation energies were on average 0.4 eV off in HSE06 and 0.8 in r²SCAN, and up to 1.1 and 1.7 too low (MgO), and seven faces' affinities 0.3 and 0.4 eV off on average, and up to 0.9 and 1.2; the surface energy is untested."}, "notes": ["The band edges are the crystal's own, and leave out the face's states in the gap.", "The cut breaks 6.7 Ba–O (2.80 Å) and 6.7 Ga–O (1.82 Å) bonds per nm², for the two new faces together.", "The slab is bare and stoichiometric. A learned potential (PET-OMat) chose its cut and starting positions, from which r²SCAN relaxed it, with its middle held. A reconstruction may have been missed.", "The remaining notes are on the crystal's structure and ground state.", "The gap in r²SCAN is typically 20 to 30% too narrow, by our tests."], "caution": "Some of these results are doubtful; see the notes after them.", "structure": {"cell": {"a": 15.949, "b": 11.693, "c": 5.088, "beta": 107.54}, "sites": [["Ba", "2a", 0, 0, 0], ["Ba", "4i", 0.281, 0, 0.2581], ["Ga", "4h", 0, 0.367, 0.5], ["Ga", "8j", 0.1371, 0.289, 0.1662], ["Ga", "8j", 0.1458, 0.1382, 0.6607], ["Ge", "2b", 0, 0.5, 0], ["O", "4i", 0.098, 0, 0.5259], ["O", "4i", 0.4375, 0, 0.625], ["O", "8j", 0.0696, 0.3851, 0.8954], ["O", "8j", 0.0843, 0.2567, 0.4394], ["O", "8j", 0.1408, 0.1473, 0.0165], ["O", "8j", 0.2388, 0.3653, 0.3264]], "relaxed_in": "r²SCAN", "starting_structure": "a guess, made by putting other elements into another crystal's structure, and relaxing or resizing it with learned potentials", "slab": {"atoms": 102, "thickness_A": 22.8, "surface_cell": {"a": 5.09, "b": 11.69, "gamma": 90.0}}}, "values": {"surface_energy_J_per_m2": 1.24, "ionisation_energy_eV": 5.76, "electron_affinity_eV": 2.16, "ionisation_energy_hse06_eV": 6.51, "electron_affinity_hse06_eV": 1.79, "gap_at_face_eV": 3.13, "filled_surface_states_above_valence_top_eV": 0.15, "empty_surface_states_below_conduction_bottom_eV": 0.33, "tensile_surface_stress_averaged_over_directions_N_per_m": 2.8, "outer_atoms_move_out_from_slab_middle_A": {"O": -0.43}}, "ground_state": {"method": "r²SCAN", "program": "dft", "energy_above_hull_meV_per_atom": 0, "magnetic_order": "none"}, "notes_on_the_results": {"notes": ["Relaxing forms new Ga–O bonds of 1.95 Å in place of severed ones.", "It moves O atoms by up to 1.5 Å, so the values are of a face that has rearranged, and may no longer end as it was cut."]}, "run_times": {"this_property": ["The learned potential PET-OMat, first guess at the structure, which DFT may not use (34 atoms): 9 s on 4 vCPUs (Intel Xeon).", "The learned potential PET-OMat, screening and relaxations of candidate slabs, 4 runs: from 68 s (at most 128 atoms, 1 face) to 10 min (at most 128 atoms, 13 faces) on 16 vCPUs, summing to 18 min.", "r²SCAN relaxation in a fixed cell, 6 runs (8 k-points, cell with vacuum): from 39 s (68 atoms, 8 steps) to 75 s (102 atoms, 7 steps) on 16 vCPUs (AMD EPYC), summing to 5.4 min.", "r²SCAN single point, 20 runs: from 8 s (34 atoms, 36 k-points) to 7.1 min (102 atoms, 66 k-points, cell with vacuum) on 16 vCPUs, summing to 28 min.", "r²SCAN single point (34 atoms, 32 k-points): 38 s on 4 vCPUs (Intel Xeon).", "r²SCAN single point with band energies, 3 runs (102 atoms, cell with vacuum): from 78 s (8 k-points, bands at 22 k-points) to 2.9 min (12 k-points, bands at 22 k-points) on 16 vCPUs (AMD EPYC), summing to 5.8 min.", "r²SCAN single point with band energies, 2 runs (34 atoms, bands at 1 k-point): 20 s (12 k-points) and 24 s (18 k-points) on 4 vCPUs (Intel Xeon).", "HSE06 single point with band energies (34 atoms, 12 k-points, bands at 1 k-point): 48 s on 16 vCPUs (Intel Xeon).", "HSE06 single point, 3 runs (68 atoms, cell with vacuum): from 43 s (3 k-points) to 3.3 min (6 k-points) on 16 vCPUs, summing to 6.8 min.", "Together these used 17 vCPU-hours.", "These runs were for 6 cuts of its faces together."]}}